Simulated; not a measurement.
{"formula": "SrNpVO6", "space_group": "P312", "property": "effective masses", "method": {"name": "r²SCAN without spin–orbit coupling or phonons, as the bare bands' conductivity masses, averaged over each edge's carriers at 300 K", "program": "The DFT code and BoltzTraP2 26.3.1", "known_error": "We have no test on magnets or on bands as narrow as its electrons', whose masses depend strongly on the functional, and whose real carriers often hop as small polarons."}, "notes": ["A carrier's mass is the harmonic mean over directions.", "The distance to the next band is the least at one k-point, among the states within 0.1 eV of the edge.", "A density-of-states mass is that of one band with both spins which would hold as many carriers.", "The moments are held in their order, which a real crystal may have lost at 300 K. Another order, even of nearly the same energy, can halve or double a heavy mass.", "In reality an actinide's 5f bands are much changed by spin–orbit coupling and by correlation, which are left out, so the figures for any edge that is made of them are only a rough guide.", "Coordinates of k are in the reciprocal axes of the conventional cell.", "The remaining notes are on the crystal's structure and ground state.", "A partly filled 5f shell has several states in r²SCAN, and a calculation can end in one that is up to 0.1 eV per atom above the lowest, with another gap and another ranking of the magnetic orders.", "The ground state's moments on neptunium are the spins alone, without the orbital moments that spin–orbit coupling brings. The real moments on neptunium, and their order, may be quite different, or they may vanish.", "r²SCAN puts the filled 5f levels of neptunium too high and the empty ones too low, so the real gap may be much wider than r²SCAN's, as it was by 1.5 to 2 eV in our tests of three dioxides.", "r²SCAN can choose the wrong magnetic order, or give one to a crystal that really has none."], "caution": "Some of these results are doubtful; see the notes after them.", "structure": {"cell": {"a": 5.346, "c": 5.286}, "sites": [["Sr", "1a", 0, 0, 0], ["Np", "1d", "1/3", "2/3", 0.5], ["V", "1f", "2/3", "1/3", 0.5], ["O", "6l", 0.3824, 0.0189, 0.298]], "relaxed_in": "r²SCAN", "starting_structure": "a calculated one from the Alexandria database"}, "values": {"electron_mass_mₑ": 3.1, "electron_masses_by_direction_mₑ": {"in the ab plane": 2.2, "along c": 18}, "electron_density_of_states_mass_mₑ": 3.6, "effective_density_of_conduction_states_at_300_K_per_cm3": 1.7e+20, "conduction_bottom_at": "near k = (0.66, −0.33, 0.31)", "distance_to_the_next_conduction_band_of_its_spin_eV": 0.1, "distance_to_the_conduction_bottom_of_the_other_spin_eV": 0.6, "hole_mass_mₑ": 2.7, "hole_masses_by_direction_mₑ": {"in the ab plane": 2.2, "along c": 5.7}, "hole_density_of_states_mass_mₑ": 1.6, "effective_density_of_valence_states_at_300_K_per_cm3": 5.2e+19, "valence_top_at": "A", "distance_to_the_next_valence_band_of_its_spin_eV": 1.04, "distance_to_the_valence_top_of_the_other_spin_eV": 1.95}, "ground_state": {"method": "r²SCAN", "program": "dft", "energy_above_hull_meV_per_atom": 124, "magnetic_order": "ferromagnetic", "kind_of_order_is_decided_in_this_method": false}, "notes_on_the_results": {"notes": ["The gap of these bands, 0.36 eV, is well under HSE06's, 2.36, so their edges may be other states than the real ones, or have other shapes.", "The real crystal may be a metal, without these band edges.", "The remaining notes are on the crystal's structure and ground state.", "The magnetic order is undecided, since the lowest states are too close to rank with confidence.", "The gap depends on the order: in r²SCAN and on the same k-points, another state, with opposed spins and no net moment, has a gap that is 0.10 eV wider."]}, "run_times": {"this_property": ["r²SCAN single point with band energies, 4 runs (9 atoms, 392 k-points, spin-polarised): from 15 s (bands at 65 k-points) to 47 s (bands at 320 k-points) on 16 vCPUs, summing to 2.5 min.", "r²SCAN single point with band energies, 2 runs (9 atoms, 392 k-points, spin-polarised): 1.7 min (bands at 1 k-point) and 2.3 min (bands at 8 k-points) on 4 vCPUs (Intel Xeon).", "BoltzTraP2, band interpolation and Boltzmann transport (9 atoms, 3 bands, 253 irreducible k-points): 6 s on 4 vCPUs (AMD EPYC).", "Together these used 56 vCPU-minutes."]}}